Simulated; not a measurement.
{"formula": "Ba2TiTaO6", "space_group": "Immm", "property": "band gap", "method": {"name": "HSE06, without phonons or spin–orbit coupling, but for the values that name the coupling", "program": "dft", "known_error": "In our tests on seven magnetic oxides of Ti or V, HSE06's gap was 0.9 to 2.2 eV wider than the measured one."}, "notes": ["Whether the gap is direct is judged in the zone of the magnetic cell, which is twice as large as the crystal's primitive cell and folds its bands.", "HSE06 can hold up moments and open a false gap in a compound that is really a metal, as many with one d electron or a mixed valence are.", "That is with the moments along c, and is only an estimate, since a magnet's band edges may be other states in the two methods.", "The remaining notes are on the crystal's structure and ground state.", "r²SCAN+U can choose the wrong magnetic order, or give one to a crystal that really has none.", "A U can give moments to a compound with one d electron that really has none, as it does the metal SrVO₃, and VO₂, whose ions really pair.", "With a U, an order of the d orbitals can distort a crystal far more than it really does."], "caution": "The crystal's structure or ground state is in some doubt; see the notes after the results.", "structure": {"cell": {"a": 5.701, "b": 5.788, "c": 8.22}, "sites": [["Ba", "4i", 0, 0, 0.2483], ["Ti", "2b", 0, 0.5, 0.5], ["Ta", "2d", 0.5, 0, 0.5], ["O", "4j", 0.5, 0, 0.2569], ["O", "8n", 0.2481, 0.255, 0]], "relaxed_in": "r²SCAN+U (U = 1.4 eV on Ti)", "starting_structure": "a calculated one from the Open Quantum Materials Database"}, "values": {"band_gap_eV": 1.29, "gap_type": "indirect", "least_direct_gap_eV": 1.45, "band_gap_with_spin_orbit_eV": 1.27, "sizes_of_the_largest_moments_within_atomic_spheres_μB": {"Ti": 0.68}}, "ground_state": {"method": "r²SCAN+U", "program": "dft", "energy_above_hull_meV_per_atom": 0, "band_gap_eV": 0.55, "band_gap_with_spin_orbit_eV": 0.53, "magnetic_order": "antiferromagnetic"}, "notes_on_the_results": {"notes": ["The gap with spin–orbit coupling is HSE06's, less the 0.02 eV that the coupling takes from the gap in r²SCAN+U on this structure.", "The remaining notes are on the crystal's structure and ground state.", "The crystal's relaxation began in space group Fm-3m with 10 atoms in the primitive cell, and didn't keep that symmetry.", "Against the structure on which the magnetic orders were first compared, the lowest one's relaxation strains the crystal by up to 1.1%."]}, "run_times": {"this_property": ["HSE06 single point with band energies (20 atoms, 24 k-points, bands at 5 k-points, spin-polarised): 80 s on 16 vCPUs (AMD EPYC)."]}}